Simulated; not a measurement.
{"formula": "Hf5ZrC4", "space_group": "C2/m", "property": "relaxed structure and formation energy", "method": {"name": "r²SCAN", "program": "dft", "known_error": "On alloys and other crystals with few anions or none in our tests, it missed measured formation enthalpies by 0.05 eV per atom and volumes by 1.5% on average. Its competing phases and elements may have used any of our builds. Put on one zero, their energies agreed within 0.13 meV per atom in nine of ten, but about one magnetic run in fifty ended in another state."}, "notes": ["A learned potential took the relaxation's first steps, and DFT finished it. No distortion of lower symmetry was looked for, except any that an order of spins or orbitals brings, so the crystal may be unstable against one.", "The values with spin–orbit coupling rest on a further run, with no atom moved. All the others leave it out.", "The hull is built from a list of measured and predicted phases of these elements, in the same method. Most of those were relaxed by a learned potential and then loosely by DFT, which in a few left the potential's cell as it was.", "In our tests the cohesive energies of 22 transition metals missed by 0.4 eV per atom on average, and a compound carries its elements' errors in proportion.", "The states at the Fermi level are averaged over about 0.1 eV.", "A label such as Hf1 counts that element's sites, in the structure's order.", "The formation energy is relative to hcp Hf, ω-Zr (lower in r²SCAN than its usual form) and graphite.", "Our list of phases has no other structure of this formula, so none was compared."], "values": {"formation_energy_eV_per_atom": -0.846, "energy_above_hull_meV_per_atom": 76, "cohesive_energy_eV_per_atom": 7.64, "band_gap_eV": 0.0, "states_at_fermi_level_per_eV_per_atom": 0.58, "unenhanced_sommerfeld_coefficient_mJ_per_K2_per_mol_of_atoms": 1.37, "density_g_per_cm3": 11.4, "volume_Å3_per_atom": 15.03, "magnetic_order": "none", "formation_energy_with_spin_orbit_eV_per_atom": -0.848, "band_gap_with_spin_orbit_eV": 0.0, "states_at_fermi_level_with_spin_orbit_per_eV_per_atom": 0.59, "dimensions_of_bonding": 3, "is_polar": false, "nearest_neighbours_Å": {"Hf–C": 2.24, "Zr–C": 2.35}, "neighbours": {"Hf1": "4 C at 2.31 Å, 2 Zr at 3.30 Å and 10 Hf (6 at 3.30 and 4 at 3.32 Å)", "Hf2": "3 C (1 at 2.24 and 2 at 2.25 Å), 10 Hf at 3.10 to 3.50 Å and 2 Zr at 3.20 Å", "Hf3": "4 C (3 at 2.28 and 1 at 2.32 Å), 10 Hf at 3.10 to 3.50 Å and 2 Zr at 3.22 Å", "Zr": "6 C (2 at 2.35 and 4 at 2.37 Å), 10 Hf (4 at 3.20, 4 at 3.22 and 2 at 3.30 Å) and 2 Zr at 3.30 Å [ZrC₆ octahedron]", "C1": "5 Hf (2 at 2.25 and 3 at 2.28 Å) and 1 Zr at 2.35 Å", "C2": "4 Hf (1 at 2.24, 2 at 2.31 and 1 at 2.32 Å) and 2 Zr at 2.37 Å"}, "lowest_mixture_of_other_formulas": [{"formula": "Hf3C2", "space_group": "Fddd", "share_of_atoms": 0.833, "formation_energy_eV_per_atom": -0.929, "structure_is_from": "Alexandria"}, {"formula": "Zr3C2", "space_group": "Fddd", "share_of_atoms": 0.167, "formation_energy_eV_per_atom": -0.885, "structure_is_from": "OQMD"}], "energy_above_that_mixture_meV_per_atom": 76}, "structure": {"cell": {"a": 14.221, "b": 3.303, "c": 6.604, "beta": 104.31}, "sites": [["Hf", "2a", 0, 0, 0], ["Hf", "4i", 0.3349, 0, 0.1796], ["Hf", "4i", 0.3349, 0, 0.6496], ["Zr", "2c", 0, 0, 0.5], ["C", "4i", 0.1702, 0, 0.591], ["C", "4i", 0.4973, 0, 0.242]], "relaxed_in": "r²SCAN", "before_relaxation": {"source": "a calculated one from the Alexandria database", "space_group": "C2/m", "cell": {"a": 14.265, "b": 3.311, "c": 6.62, "beta": 104.29}, "sites": [["Hf", "2a", 0, 0, 0], ["Hf", "4i", 0.3351, 0, 0.1791], ["Hf", "4i", 0.335, 0, 0.6496], ["Zr", "2c", 0, 0, 0.5], ["C", "4i", 0.1703, 0, 0.5909], ["C", "4i", 0.4973, 0, 0.2415]]}}, "notes_on_the_results": {"notes": ["Through its 4 C, Hf1 shares edges with 2 Hf and 2 Zr, and corners with 8 Hf (Hf–C–Hf 91 to 94°) and 4 Zr. Through its 3 C, Hf2 shares edges with 1 Hf and 2 Zr, and corners with 9 Hf (Hf–C–Hf 94 to 176°). Through its 4 C, Hf3 shares edges with 3 Hf and 2 Zr, and corners with 9 Hf (Hf–C–Hf 91 to 176°) and 1 Zr. Through its 6 C, Zr shares edges with 10 Hf and 2 Zr, and corners with 6 Hf.", "No lower state came from starting with parallel or opposed spins."]}, "run_times": {"relaxation_and_ground_state": ["The learned potential PET-MAD, first guess at the structure, which DFT may not use (10 atoms): 11 s on 4 vCPUs (Intel Xeon).", "r²SCAN single point, 2 runs (10 atoms): 16 s (240 k-points, light settings) and 29 s (80 k-points, spin-polarised) on 4 vCPUs (AMD EPYC).", "r²SCAN single point, 9 runs: from 12 s (10 atoms, 240 k-points, spin-polarised, light settings) to 45 s (20 atoms, 120 k-points, spin-polarised, light settings) on 16 vCPUs (AMD EPYC), summing to 3.3 min.", "r²SCAN relaxation (10 atoms, 288 k-points, 5 steps): 15 s on 16 vCPUs (AMD EPYC).", "r²SCAN single point with band energies (10 atoms, 288 k-points, bands at 404 k-points): 15 s on 16 vCPUs (AMD EPYC).", "r²SCAN single point with density of states (10 atoms, 135 k-points, 1,080-point k-mesh for the density of states): 11 s on 16 vCPUs (AMD EPYC).", "r²SCAN+SOC single point with density of states (10 atoms, 135 k-points, 1,080-point k-mesh for the density of states): 35 s on 16 vCPUs (AMD EPYC).", "Together these used 77 vCPU-minutes."]}}